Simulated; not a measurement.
{"formula": "PbThTe3", "space_group": "P2_1/m", "property": "effective masses", "method": {"name": "r²SCAN+rVV10 without spin–orbit coupling or phonons, as the bare bands' conductivity masses, averaged over each edge's carriers at 300 K", "program": "The DFT code and BoltzTraP2 26.3.1", "known_error": "We have no test on the bands of thorium, whose masses depend strongly on the functional."}, "notes": ["A carrier's mass is the harmonic mean over directions.", "The distance to the next band is the least at one k-point, among the states within 0.1 eV of the edge.", "In reality an actinide's 5f bands are much changed by spin–orbit coupling and by correlation, which are left out, so the figures for any edge that is made of them are only a rough guide.", "Coordinates of k are in the reciprocal axes of the conventional cell.", "The remaining notes are on the crystal's structure and ground state.", "The ground state's two gaps alone don't show whether spin–orbit coupling has inverted the bands.", "Without spin–orbit coupling, the gap in r²SCAN+rVV10 of a compound of Pb, Bi or Po can be far wider than the real one, as it is in PbTe and Bi₂Te₃.", "With spin–orbit coupling a gap in r²SCAN+rVV10 is usually too narrow, unless the bands are inverted, so it needn't be nearer the real one than the gap without."], "values": {"electron_mass_mₑ": 1.2, "electron_masses_by_direction_mₑ": {"along b": 0.75, "at 7° from a": 1.3, "at 7° from the normal to the ab plane": 2.2}, "electron_density_of_states_mass_mₑ": 2.0, "effective_density_of_conduction_states_at_300_K_per_cm3": 6.9e+19, "conduction_bottom_at": "near k = (0.17, 0, 0.07)", "distance_to_the_next_conduction_band_eV": 0.01, "hole_mass_mₑ": 0.7, "hole_masses_by_direction_mₑ": {"at 6° from c": 0.49, "along b": 0.82, "at 6° from the normal to the bc plane": 0.97}, "hole_density_of_states_mass_mₑ": 0.68, "effective_density_of_valence_states_at_300_K_per_cm3": 1.4e+19, "valence_top_at": "Γ", "distance_to_the_next_valence_band_eV": 0.59}, "structure": {"cell": {"a": 8.766, "b": 4.384, "c": 9.622, "beta": 111.15}, "sites": [["Pb", "2e", 0.0528, 0.25, 0.2942], ["Th", "2e", 0.5168, 0.25, 0.24], ["Te", "2e", 0.1889, 0.25, 0.6398], ["Te", "2e", 0.6557, 0.25, 0.6098], ["Te", "2e", 0.6884, 0.25, 0.9924]], "relaxed_in": "r²SCAN+rVV10", "starting_structure": "a calculated one from the Alexandria database"}, "ground_state": {"method": "r²SCAN+rVV10", "program": "dft", "energy_above_hull_meV_per_atom": 19, "magnetic_order": "none"}, "run_times": {"this_property": ["r²SCAN+rVV10 single point with band energies, 6 runs (10 atoms, 72 k-points): from 10 s (bands at 46 k-points) to 33 s (bands at 320 k-points) on 16 vCPUs (Intel Xeon), summing to 2.0 min.", "r²SCAN+rVV10 single point with band energies (10 atoms, 72 k-points, bands at 1 k-point): 16 s on 4 vCPUs (Intel Xeon).", "BoltzTraP2, band interpolation and Boltzmann transport (10 atoms, 5 bands, 628 irreducible k-points): 20 s on 4 vCPUs (AMD EPYC).", "Together these used 34 vCPU-minutes."]}}